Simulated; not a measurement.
{"formula": "NaAgZnF4", "space_group": "Imma", "property": "refractive index and optical absorption", "method": {"name": "r²SCAN by independent particles, moved to HSE06's gap, without excitons, local fields, phonons or spin–orbit coupling", "program": "dft", "known_error": "In our tests on 54 crystals with direct gaps over 1.2 eV, it missed the refractive index measured below the gap by 3% on average, while Abbe numbers were about a quarter too high, and absorption near the edge was often only half the measured."}, "notes": ["The onsets share the error of HSE06's gap. In our tests on 80 compounds of Cu or Ag, HSE06 missed the measured gap by 0.35 eV on average, and was usually too narrow.", "The remaining notes are on the crystal's structure and ground state.", "r²SCAN puts Cu's and Ag's filled d levels too high, so such a compound's gap is typically 1 to 2 eV too narrow, and can close."], "caution": "Some of these results are doubtful; see the notes after them.", "structure": {"cell": {"a": 6.292, "b": 6.698, "c": 9.392}, "sites": [["Na", "4a", 0, 0, 0], ["Ag", "4e", 0, 0.25, 0.6296], ["Zn", "4c", 0.25, 0.25, 0.25], ["F", "8h", 0, 0.0468, 0.244], ["F", "8i", 0.2338, 0.25, 0.0404]], "relaxed_in": "r²SCAN", "starting_structure": "a calculated one from the Alexandria database"}, "values": {"refractive_index_at_long_wavelengths": 1.51, "electronic_permittivity": 2.28, "refractive_index_at_589_nm": 1.52, "refractive_index_at_589_nm_by_polarisation": {"along a": 1.53, "along b": 1.51, "along c": 1.53}, "birefringence_at_long_wavelengths": 0.014, "birefringence_at_589_nm": 0.015, "abbe_number": 48, "onset_of_direct_absorption_at_1_per_μm_eV": 4.23, "onset_above_band_gap_eV": 0.45, "onset_of_direct_absorption_at_10_per_μm_eV": 6.67, "direct_absorption_at_589_nm_per_μm": 0, "efficiency_of_an_ideal_solar_cell_0.5_μm_thick_by_direct_absorption_percent": 0.0}, "ground_state": {"method": "r²SCAN", "program": "dft", "energy_above_hull_meV_per_atom": 48, "magnetic_order": "none"}, "notes_on_the_results": {"notes": ["Every transition is moved up by 1.52 eV, which makes the least direct gap 3.84 eV, as in HSE06. The band gap in HSE06 is 3.78 eV, and without phonons nothing is absorbed between the two.", "The transition across r²SCAN's least direct gap, at Γ, is weak: its Kane energy 2|p|²/m is 0.02 eV, as a mean over polarisations (0.06 along a, 0.00 along b and 0.00 along c). The first transition at that point whose mean Kane energy is 1 eV or more lies 3.00 eV higher.", "Direct absorption that is under 1 per μm, but can still matter in a thick piece, begins at the least direct gap of 3.84 eV.", "Some polarisation reaches 1 per μm at 4.04 eV, and at 4.41 eV all of them do, a spread of 0.37 eV. By axis, it is first reached at 4.41 eV along a, 4.04 eV along b and 4.37 eV along c.", "Spin–orbit coupling, which is left out, narrows the band gap by 0.08 eV, and may move the onsets by as much."]}, "run_times": {"this_property": ["HSE06 single point with band energies (14 atoms, 48 k-points, bands at 3 k-points): 20 s on 16 vCPUs (Intel Xeon).", "r²SCAN single point with independent-particle optics (14 atoms, 108 k-points, 54-point k-mesh for the optics, 111 bands, k·p interpolation between the k-points): 70 s on 4 vCPUs (Intel Xeon).", "r²SCAN single point with independent-particle optics (14 atoms, 108 k-points, 1 k-point for the optics, 21 empty bands): 23 s on 4 vCPUs (Intel Xeon).", "Together these used 12 vCPU-minutes."]}}